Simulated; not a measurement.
{"material": "amorphous SiO₂/largely crystalline HfO₂ with an oxide layer of 75% Zr and 25% Ge", "family": "dipole layers between amorphous silica and largely crystalline hafnia", "design": {"dopant": "Zr", "codopant": "Ge", "share": 25}, "added_cations_1e14_per_cm2": {"Ge": 1.81, "Zr": 5.44}, "method": "Learned potentials made this structure. NEP89 quenched the two films, and PET-MAD relaxed them, and then, with every mass set to 25 u, melted the middle of the stack at 5000 K, held it at 3200 K for 4.5 ps, cooled it to 1400 K in 9 ps and then to 100 K, and relaxed it. r²SCAN at 500 eV (PAW, Γ point, dipole correction) then relaxed it for up to 12 steps, towards 0.12 eV/Å. Atoms tagged 0 stayed where the potentials put them, and those tagged 2 moved as one body. The undoped stacks' and crystalline oxides' values were calculated beforehand in the DFT code, with the same PAW files. A threshold shift is the vacuum step of a blank, which is the same stack with a layer of HfO₂, less this stack's.", "check_against_measurements": "This method missed its check: for six elements, differences between mean shifts were 0.32 V off, where 0.25 was allowed and predicting no change gives 0.44. That supports a large change's direction, and not its size. The other quantities are unchecked. No measured shift was compared for Ge. No measured shift was compared for Zr.", "limits": "There is no silicon channel, gate metal or fixed charge, and the layer was put at the interface by hand. The potentials have no explicit long-range electrostatics. PET-MAD's energies favour large dipoles more than r²SCAN's do, so it probably exaggerates differences between layers. The slab's free faces can set its gap. The melt's height is fixed by an assumed volume for each oxide, which the added thickness mostly repeats.", "note": "This is one small glass. Its step scatters from glass to glass by 0.6 to 1.2 V, depending on the layer, so only the mean of many is a prediction. A state's shares are as the DFT code divides it among the atoms, and another division would give other shares.", "zero_of_the_shifts": "The blank only adds HfO₂ to HfO₂, which should shift nothing, yet its vacuum step lies 0.26 ± 0.05 V from that of the stack with no layer, for an unknown cause. So the zero of these shifts is unsure by about that much, and those from the blank were mostly more negative than the measured ones. This layer's mean shift is negative from the blank and positive from the stack with no layer, so the calculation doesn't show which way it moves a threshold.", "threshold_shift_of_all_cells_V": {"mean": -0.097, "standard_error": 0.07, "cells": 127, "mean_from_the_stack_with_no_layer": 0.168}, "r2SCAN": {"vacuum_step_hafnia_less_silica_eV": -1.402, "slab_gap_eV": 4.212, "highest_filled_state_shares": {"O": 0.95, "Si": 0.0, "Hf": 0.05, "Zr": 0.0, "Ge": 0.0}, "lowest_empty_state_shares": {"O": 0.41, "Si": 0.0, "Hf": 0.4, "Zr": 0.18, "Ge": 0.01}, "threshold_shift_V": -0.148, "largest_force_left_eV_per_angstrom": 0.164, "dopants": {"Ge": {"effective_coordination_number": 4.41, "oxygen_bond_angstrom": 1.791, "share_of_its_oxygens_on_Si": 0.25, "share_of_its_oxygens_on_Hf": 0.62}, "Zr": {"effective_coordination_number": 4.48, "oxygen_bond_angstrom": 2.037, "share_of_its_oxygens_on_Si": 0.32, "share_of_its_oxygens_on_Hf": 0.56}}, "Si_O_Si_bridges": 41, "oxygens_on_one_Si": 14, "O_O_bonds": 0}, "structure_from_the_learned_potentials": {"cell_angstrom": [10.5, 10.5, 29.0], "elements": "O O Si O O O O O O O Si O O O Si Si O O Si Si O O Si Si O O Si O Si Si O Si Si Si Si Si O Si Si O Si O Si O O O O O Si O O O O O O Si O O O O O O O Si O O Si O O O O O Hf O O Hf O O O O O Hf Hf Hf O Hf O O O O Hf O O O Hf O O Hf Hf O O O O O O O Hf O O O Hf Hf Hf O O O O O O O O Hf O O O Hf Hf Hf O Hf O Hf O O Hf O O O O Hf Hf Hf O O Zr O O O O Ge O O Zr O O O O Zr Zr Zr Zr O O O Ge O O O", "tags": "010111010010110100001001011111000111000000000101000011110111110111111000211212212211112222212211112211211212211121122121221121121222211211221221111111111111111111111111", "positions_angstrom": [[8.918, 8.432, 8.279], [2.053, 8.145, 11.433], [9.775, 1.052, 7.045], [7.96, 10.176, 10.064], [9.831, 8.141, 10.544], [5.703, 0.828, 11.129], [4.837, 8.443, 7.877], [9.149, 6.628, 12.907], [6.283, 1.078, 8.493], [0.777, 1.049, 6.458], [6.486, 7.884, 11.752], [5.702, 6.305, 5.449], [0.865, 10.188, 10.486], [4.878, 6.504, 9.852], [7.134, 6.383, 6.321], [0.556, 8.848, 11.338], [3.78, 4.45, 5.194], [2.109, 9.531, 5.333], [1.842, 8.138, 6.175], [5.511, 2.351, 7.847], [7.515, 8.661, 12.751], [2.535, 3.349, 7.148], [4.111, 5.93, 5.844], [7.936, 3.761, 10.258], [6.579, 3.515, 7.624], [9.513, 0.493, 15.761], [0.536, 1.15, 9.886], [10.163, 5.644, 17.828], [9.004, 8.16, 13.32], [8.49, 8.668, 9.786], [4.159, 5.885, 7.468], [8.142, 3.76, 7.347], [2.794, 3.078, 8.717], [10.412, 1.52, 16.627], [2.838, 4.179, 11.546], [10.42, 1.885, 12.88], [8.94, 2.442, 6.746], [2.239, 0.499, 6.031], [9.228, 8.556, 6.688], [8.087, 7.658, 5.919], [5.133, 6.892, 8.312], [8.111, 5.044, 6.322], [3.501, 2.99, 5.883], [4.367, 2.756, 8.916], [4.866, 2.257, 6.373], [0.123, 1.936, 11.264], [2.849, 6.98, 5.526], [6.453, 4.418, 10.267], [3.508, 9.333, 8.206], [3.264, 0.193, 7.312], [6.653, 6.576, 7.863], [2.259, 8.384, 7.744], [7.193, 7.833, 10.283], [3.102, 2.631, 12.0], [4.305, 4.831, 11.761], [3.465, 9.004, 11.294], [0.204, 7.961, 6.231], [2.478, 4.191, 9.923], [7.771, 2.175, 10.361], [6.351, 6.298, 12.119], [4.941, 8.426, 11.74], [9.814, 5.245, 15.16], [8.663, 4.085, 8.858], [6.89, 0.89, 10.021], [3.559, 9.579, 9.78], [8.74, 4.246, 11.529], [5.506, 5.488, 10.969], [1.821, 1.843, 9.184], [10.498, 3.405, 13.498], [9.102, 10.183, 6.436], [2.8, 1.732, 5.1], [9.939, 0.973, 8.665], [10.354, 8.059, 23.473], [5.154, 10.374, 20.28], [5.117, 6.151, 15.906], [6.853, 2.812, 23.475], [1.729, 5.509, 20.267], [1.606, 4.105, 23.847], [3.354, 1.336, 22.086], [5.099, 8.0, 19.287], [10.352, 9.311, 21.889], [3.354, 2.81, 23.473], [5.111, 1.16, 18.715], [10.171, 9.138, 19.741], [6.963, 4.772, 17.598], [5.08, 7.7, 17.097], [8.604, 1.666, 23.9], [3.354, 6.587, 22.088], [6.855, 6.586, 22.087], [8.602, 9.355, 23.847], [8.604, 5.474, 22.374], [8.717, 0.187, 20.223], [10.355, 6.589, 22.084], [1.603, 1.664, 23.898], [1.871, 1.38, 18.753], [3.574, 0.713, 14.642], [0.007, 3.085, 16.279], [8.278, 1.611, 18.82], [3.354, 8.06, 23.474], [5.103, 1.664, 23.899], [1.498, 0.09, 20.198], [3.379, 10.464, 18.351], [10.353, 1.338, 22.087], [6.932, 0.078, 18.339], [3.227, 3.857, 15.151], [5.104, 6.914, 23.899], [7.819, 1.69, 14.862], [6.853, 9.31, 21.891], [10.353, 4.061, 21.893], [3.134, 7.766, 17.765], [6.829, 9.008, 19.705], [8.871, 4.341, 16.716], [6.855, 8.059, 23.474], [1.37, 8.116, 19.416], [4.762, 9.335, 16.09], [5.1, 4.105, 23.848], [8.6, 4.106, 23.849], [6.983, 10.478, 15.616], [6.854, 1.337, 22.087], [3.627, 2.286, 19.45], [8.606, 6.914, 23.9], [5.104, 0.224, 22.374], [8.145, 2.265, 16.865], [8.955, 3.479, 18.944], [3.353, 4.06, 21.889], [3.238, 4.273, 19.728], [6.932, 4.505, 19.585], [1.602, 0.225, 22.372], [5.1, 5.129, 20.208], [5.103, 5.475, 22.375], [5.103, 9.354, 23.848], [8.602, 0.225, 22.374], [6.853, 4.059, 21.891], [1.605, 9.091, 15.549], [3.24, 8.914, 19.62], [1.602, 9.355, 23.845], [10.274, 1.142, 18.237], [8.54, 5.469, 20.311], [3.354, 9.309, 21.89], [10.354, 2.81, 23.475], [8.371, 9.224, 16.488], [1.603, 5.475, 22.375], [1.602, 6.914, 23.899], [6.501, 2.509, 19.406], [8.848, 4.763, 13.422], [10.018, 8.859, 17.653], [5.08, 1.798, 16.746], [7.042, 8.134, 17.547], [1.337, 3.26, 19.192], [5.176, 0.454, 15.537], [7.646, 3.781, 14.826], [5.836, 1.503, 14.115], [1.282, 7.67, 16.963], [1.538, 1.103, 16.55], [1.689, 6.262, 15.713], [8.898, 8.255, 14.935], [10.319, 9.013, 12.805], [10.395, 4.815, 19.592], [4.388, 1.29, 12.55], [4.802, 4.258, 16.261], [1.452, 4.619, 14.612], [1.922, 4.926, 12.662], [3.822, 4.564, 17.86], [1.02, 1.004, 13.738], [1.932, 0.187, 14.999], [8.556, 8.09, 19.935], [8.897, 1.444, 13.248], [3.258, 10.236, 12.294]]}, "structure_after_r2SCAN": {"cell_angstrom": [10.5, 10.5, 29.0], "elements": "O O Si O O O O O O O Si O O O Si Si O O Si Si O O Si Si O O Si O Si Si O Si Si Si Si Si O Si Si O Si O Si O O O O O Si O O O O O O Si O O O O O O O Si O O Si O O O O O Hf O O Hf O O O O O Hf Hf Hf O Hf O O O O Hf O O O Hf O O Hf Hf O O O O O O O Hf O O O Hf Hf Hf O O O O O O O O Hf O O O Hf Hf Hf O Hf O Hf O O Hf O O O O Hf Hf Hf O O Zr O O O O Ge O O Zr O O O O Zr Zr Zr Zr O O O Ge O O O", "tags": "010111010010110100001001011111000111000000000101000011110111110111111000211212212211112222212211112211211212211121122121221121121222211211221221111111111111111111111111", "positions_angstrom": [[8.918, 8.432, 8.279], [1.997, 8.225, 11.469], [9.775, 1.052, 7.045], [8.032, 10.234, 10.034], [9.852, 8.215, 10.528], [5.708, 0.708, 11.042], [4.837, 8.443, 7.877], [9.079, 6.914, 12.793], [6.283, 1.078, 8.493], [0.777, 1.049, 6.458], [6.44, 7.973, 11.755], [5.702, 6.305, 5.449], [0.862, 10.317, 10.53], [4.884, 6.556, 9.857], [7.134, 6.383, 6.321], [0.53, 8.968, 11.34], [3.78, 4.45, 5.194], [2.109, 9.531, 5.333], [1.842, 8.138, 6.175], [5.511, 2.351, 7.847], [7.402, 8.836, 12.749], [2.535, 3.349, 7.148], [4.111, 5.93, 5.844], [7.889, 3.812, 10.245], [6.579, 3.515, 7.624], [9.708, 0.979, 15.573], [0.522, 1.241, 9.868], [10.576, 6.213, 17.655], [8.931, 8.427, 13.27], [8.501, 8.709, 9.78], [4.159, 5.885, 7.468], [8.142, 3.76, 7.347], [2.794, 3.078, 8.717], [10.627, 2.044, 16.38], [2.792, 4.233, 11.451], [10.34, 2.086, 12.757], [8.94, 2.442, 6.746], [2.239, 0.499, 6.031], [9.228, 8.556, 6.688], [8.087, 7.658, 5.919], [5.133, 6.892, 8.312], [8.111, 5.044, 6.322], [3.501, 2.99, 5.883], [4.367, 2.756, 8.916], [4.866, 2.257, 6.373], [0.103, 2.166, 11.15], [2.849, 6.98, 5.526], [6.385, 4.441, 10.296], [3.508, 9.333, 8.206], [3.264, 0.193, 7.312], [6.653, 6.576, 7.863], [2.259, 8.384, 7.744], [7.184, 7.914, 10.303], [3.142, 2.692, 11.816], [4.209, 4.97, 11.764], [3.421, 9.06, 11.317], [0.204, 7.961, 6.231], [2.468, 4.26, 9.831], [7.706, 2.232, 10.396], [6.356, 6.359, 12.126], [4.876, 8.426, 11.751], [9.724, 5.583, 14.953], [8.663, 4.085, 8.858], [6.918, 0.898, 9.998], [3.519, 9.582, 9.782], [8.706, 4.398, 11.464], [5.465, 5.545, 10.988], [1.838, 1.85, 9.167], [10.155, 3.535, 13.544], [9.102, 10.183, 6.436], [2.8, 1.732, 5.1], [9.939, 0.973, 8.665], [10.704, 8.663, 23.202], [5.507, 10.946, 19.996], [5.375, 6.571, 15.604], [7.204, 3.415, 23.204], [2.122, 6.057, 19.988], [1.957, 4.708, 23.576], [3.704, 1.94, 21.815], [5.305, 8.514, 19.072], [10.702, 9.914, 21.618], [3.704, 3.414, 23.202], [5.422, 1.717, 18.435], [10.468, 9.735, 19.47], [7.434, 5.466, 17.444], [5.295, 8.071, 16.864], [8.954, 2.269, 23.629], [3.704, 7.191, 21.817], [7.205, 7.19, 21.816], [8.953, 9.958, 23.576], [8.954, 6.078, 22.104], [9.09, 0.826, 19.993], [10.705, 7.192, 21.813], [1.953, 2.267, 23.627], [2.192, 1.917, 18.439], [3.684, 1.062, 14.48], [0.454, 3.624, 16.138], [8.594, 2.154, 18.58], [3.704, 8.664, 23.204], [5.454, 2.268, 23.628], [1.845, 0.667, 19.912], [3.696, 10.982, 18.052], [10.704, 1.941, 21.816], [7.3, 0.6, 18.087], [3.324, 4.291, 14.904], [5.455, 7.518, 23.628], [7.944, 2.104, 14.63], [7.203, 9.913, 21.62], [10.703, 4.665, 21.622], [3.34, 8.176, 17.5], [7.056, 9.52, 19.439], [9.222, 4.919, 16.703], [7.206, 8.663, 23.203], [1.64, 8.663, 19.244], [5.006, 9.66, 15.793], [5.45, 4.708, 23.577], [8.951, 4.71, 23.578], [7.192, 10.95, 15.471], [7.204, 1.941, 21.817], [3.94, 2.793, 19.208], [8.956, 7.517, 23.629], [5.454, 0.827, 22.104], [8.56, 2.865, 16.588], [9.31, 4.002, 18.795], [3.704, 4.664, 21.618], [3.625, 4.798, 19.405], [7.278, 5.065, 19.376], [1.953, 0.828, 22.101], [5.443, 5.706, 19.945], [5.454, 6.078, 22.104], [5.453, 9.958, 23.577], [8.953, 0.829, 22.103], [7.204, 4.663, 21.62], [1.753, 9.414, 15.304], [3.484, 9.456, 19.354], [1.952, 9.958, 23.574], [10.568, 1.682, 18.004], [8.911, 6.046, 20.053], [3.704, 9.912, 21.619], [10.704, 3.414, 23.204], [8.574, 9.717, 16.356], [1.953, 6.078, 22.104], [1.953, 7.518, 23.629], [6.812, 3.084, 19.078], [8.606, 5.092, 13.287], [10.286, 9.338, 17.418], [5.333, 2.209, 16.441], [7.225, 8.636, 17.387], [1.691, 3.812, 18.915], [5.344, 0.805, 15.294], [7.233, 4.08, 14.48], [5.953, 1.7, 13.813], [1.458, 8.01, 16.734], [1.727, 1.492, 16.286], [1.702, 6.583, 15.431], [8.908, 8.564, 14.877], [10.252, 9.256, 12.756], [10.794, 5.323, 19.441], [4.425, 1.37, 12.392], [5.044, 4.645, 15.751], [1.413, 4.847, 14.508], [1.75, 4.864, 12.508], [4.332, 4.905, 17.56], [1.093, 1.351, 13.544], [2.035, 0.517, 14.769], [8.838, 8.72, 19.701], [8.874, 1.446, 13.037], [3.244, 10.301, 12.314]]}, "run_times": ["melt and quench of 2 cells with the learned potential PET-MAD, 64 runs (168 atoms): 2,061 to 4,903 s each on 4 vCPUs (AMD EPYC, Intel Xeon).", "r²SCAN relaxation, 128 runs (168 atoms): 101 to 600 s each on 16 vCPUs (AMD EPYC, Intel Xeon).", "HSE06 single point, 4 runs (168 atoms): 434 to 776 s each on 16 vCPUs (AMD EPYC, Intel Xeon)."]}